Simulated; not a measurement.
{"formula": "YPtAl2", "space_group": "Pnma", "property": "Bader charges", "method": {"name": "r²SCAN, with Bader's analysis of the density", "program": "our DFT code", "known_error": "In our tests on over 100 crystals, our DFT code's and VASP's mean charges of an element differed by 0.01 e in the median, and by about 0.3 e at most, in perchlorates, where our DFT code's match a calculation with all the electrons."}, "notes": ["Sites are numbered by element in the order of the structure's list, and are given only where an element's atoms differ by 0.05 e or more.", "A Bader charge is not an oxidation state: in a salt it's usually smaller, and in an alloy it also counts how the atoms share the space.", "Our own script averages the atoms' charges, and gives any maximum of the density on a bond between two like atoms of a non-metal or metalloid to those atoms.", "Electrons between the atoms, as in an electride, count as an atom's unless the density has a maximum there.", "The values leave out spin–orbit coupling."], "values": {"mean_charges_e": {"Y": 1.65, "Pt": -4.03, "Al": 1.19}, "charges_of_unlike_sites_e": {"Pt1": -3.9, "Pt2": -4.17}, "mean_basin_volumes_Å3": {"Y": 15.8, "Pt": 36.3, "Al": 11.9}}, "structure": {"cell": {"a": 15.726, "b": 6.915, "c": 5.586}, "sites": [["Y", "4c", 0.1056, 0.25, 0.246], ["Y", "4c", 0.3572, 0.25, 0.9762], ["Pt", "4c", 0.1784, 0.25, 0.7257], ["Pt", "4c", 0.4284, 0.25, 0.4932], ["Al", "8d", 0.0373, 0.055, 0.7578], ["Al", "8d", 0.2118, 0.5561, 0.9651]], "relaxed_in": "r²SCAN", "starting_structure": "a calculated one from the Alexandria database"}, "ground_state": {"method": "r²SCAN", "program": "our DFT code", "energy_above_hull_meV_per_atom": 34, "magnetic_order": "none"}, "notes_on_the_results": {"notes": ["The remaining notes are on the crystal's structure and ground state.", "The crystal lies 34 meV per atom above another structure of this formula, one built by analogy in space group Cmcm."]}, "run_times": {"this_property": ["Our DFT code, r²SCAN single point with Bader charges (32 atoms, 180 k-points): 53 s on 16 vCPUs (Intel Xeon)."]}}